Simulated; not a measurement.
{"formula": "Hf2ON2", "space_group": "P1", "property": "refractive index and optical absorption", "method": {"name": "r²SCAN by independent particles, moved to HSE06's gap, without excitons, local fields, phonons or spin–orbit coupling", "program": "dft", "known_error": "In our tests on 54 crystals with direct gaps over 1.2 eV, it missed the refractive index measured below the gap by 3% on average, while Abbe numbers were about a quarter too high, and absorption near the edge was often only half the measured."}, "notes": ["The onsets share the error of HSE06's gap. In our tests on 150 semiconductors to which it gave 1 to 4 eV, HSE06 missed the measured gap by 0.3 eV on average, and was up to about 1 eV too narrow in ionic ones.", "The remaining notes are on the crystal's structure and ground state.", "The gap in r²SCAN is typically 20 to 30% too narrow, by our tests."], "caution": "The crystal's structure or ground state is in some doubt; see the notes after the results.", "structure": {"cell": {"a": 8.681, "b": 8.705, "c": 8.712, "alpha": 109.54, "beta": 109.54, "gamma": 109.22}, "sites": [["Hf", "1a", 0, 0, 0], ["Hf", "1a", 0.0004, 0.5081, 0.494], ["Hf", "1a", 0.0399, 0.3023, 0.8128], ["Hf", "1a", 0.2172, 0.2576, 0.5354], ["Hf", "1a", 0.2505, 0.0463, 0.7817], ["Hf", "1a", 0.2579, 0.5555, 0.2785], ["Hf", "1a", 0.2831, 0.8266, 0.0201], ["Hf", "1a", 0.4679, 0.7937, 0.7494], ["Hf", "1a", 0.4982, 0.5835, 0.0682], ["Hf", "1a", 0.5049, 0.0779, 0.5669], ["Hf", "1a", 0.5296, 0.2898, 0.3021], ["Hf", "1a", 0.7072, 0.7572, 0.5239], ["Hf", "1a", 0.7605, 0.044, 0.2793], ["Hf", "1a", 0.762, 0.5521, 0.79], ["Hf", "1a", 0.7959, 0.3377, 0.0407], ["Hf", "1a", 0.9773, 0.8036, 0.2574], ["O", "1a", 0.0123, 0.2694, 0.0521], ["O", "1a", 0.2692, 0.511, 0.5219], ["O", "1a", 0.4796, 0.3211, 0.5378], ["O", "1a", 0.5127, 0.0367, 0.3198], ["O", "1a", 0.5247, 0.0771, 0.8287], ["O", "1a", 0.7043, 0.5313, 0.0054], ["O", "1a", 0.7987, 0.5524, 0.5578], ["O", "1a", 0.9812, 0.0149, 0.7383], ["N", "1a", 0.0215, 0.7666, 0.018], ["N", "1a", 0.0237, 0.5849, 0.2892], ["N", "1a", 0.2022, 0.7701, 0.7402], ["N", "1a", 0.2251, 0.0041, 0.5117], ["N", "1a", 0.2384, 0.5778, 0.0429], ["N", "1a", 0.2844, 0.088, 0.0521], ["N", "1a", 0.3038, 0.3181, 0.8185], ["N", "1a", 0.482, 0.5022, 0.2765], ["N", "1a", 0.4884, 0.8196, 0.5069], ["N", "1a", 0.5256, 0.8088, 0.0102], ["N", "1a", 0.7179, 0.7798, 0.7887], ["N", "1a", 0.7314, 0.2695, 0.2291], ["N", "1a", 0.7705, 0.8212, 0.3322], ["N", "1a", 0.7815, 0.3041, 0.7715], ["N", "1a", 0.9832, 0.288, 0.5551], ["N", "1a", 0.9935, 0.0622, 0.2472]], "relaxed_in": "r²SCAN", "starting_structure": "a calculated one from the Materials Project"}, "values": {"refractive_index_at_long_wavelengths": 2.48, "electronic_permittivity": 6.17, "refractive_index_at_589_nm": 2.58, "refractive_index_at_589_nm_by_polarisation": {"at 34° from a": 2.57, "at 33° from b": 2.58, "at 40° from c": 2.6}, "birefringence_at_long_wavelengths": 0.031, "birefringence_at_589_nm": 0.038, "abbe_number": 20, "onset_of_direct_absorption_at_1_per_μm_eV": 3.79, "onset_above_band_gap_eV": 0.66, "onset_of_direct_absorption_at_10_per_μm_eV": 4.18, "direct_absorption_at_589_nm_per_μm": 0, "efficiency_of_an_ideal_solar_cell_0.5_μm_thick_by_direct_absorption_percent": 0.9}, "ground_state": {"method": "r²SCAN", "program": "dft", "energy_above_hull_meV_per_atom": 6, "magnetic_order": "none"}, "notes_on_the_results": {"notes": ["Every transition is moved up by 0.74 eV, which makes the least direct gap 3.17 eV, as in HSE06. The band gap in HSE06 is 3.13 eV, and without phonons nothing is absorbed between the two.", "The transition across r²SCAN's least direct gap, at Γ, is weak: its Kane energy 2|p|²/m is 0.08 eV, as a mean over polarisations. The first transition at that point whose mean Kane energy is 1 eV or more lies 1.48 eV higher.", "Direct absorption that is under 1 per μm, but can still matter in a thick piece, begins at the least direct gap of 3.17 eV.", "Some polarisation reaches 1 per μm at 3.61 eV, and at 3.84 eV all of them do, a spread of 0.23 eV. The first polarisation lies at 38° from b and the last at 50° from b, 87° apart.", "Up to 10 eV, the mean ε₂, smoothed by 0.1 eV, has a peak of 7.2 at 5.4 eV.", "Sunlight (AM1.5G) offers 1.2 mA/cm² above the band gap of 3.13 eV, of which a film 500 nm thick on a mirror, with no reflection at its front, absorbs 0.4. With only the radiative loss of a perfect absorber with that gap, a film's efficiency would be 0.9%.", "The remaining notes are on the crystal's structure and ground state.", "The crystal lies 6 meV per atom above another structure of this formula, one from the Materials Project in space group P1 too but with its atoms arranged differently."]}, "run_times": {"this_property": ["HSE06 single point with band energies (40 atoms, 3×3×3 k-mesh, bands at 8 k-points): 4.6 min on 32 vCPUs (Intel Xeon).", "r²SCAN single point with independent-particle optics (40 atoms, 48 k-points, 464 bands, k·p interpolation between the k-points): 5.3 min on 16 vCPUs (Intel Xeon).", "r²SCAN single point with independent-particle optics (40 atoms, 48 k-points, 1 k-point for the optics, 135 empty bands): 2.4 min on 16 vCPUs (Intel Xeon).", "Together these used 4.5 vCPU-hours."]}}